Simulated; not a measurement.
{"material": "amorphous Zr₆₃Hf₃₂La₅ oxide", "nominal_atomic_percent": {"Hf": 10.76, "La": 1.68, "O": 66.39, "Zr": 21.18}, "how_its_cells_were_made": "The learned potential PET-MAD-S 1.6 cooled 6 melts of about 100 atoms (starting temperature 4200 to 4400 K) at 92 to 290 K/ps, with its pressure corrected to DFT's, to 45% of their starting temperature, and then to 300 K in a few ps. VASP, in r²SCAN+rVV10 without spin, then relaxed each glass's atoms and volume at 0 K. Springs kept the hot anions from pairing. So fast a quench leaves more disorder than a real glass has, and the composition may really crystallise or unmix.", "cell": "Number 1 of 6. One cell's values scatter about the glass's.", "atoms_in_the_cell": {"Hf": 11, "La": 2, "O": 67, "Zr": 21}, "structure": {"method": "A learned potential's quench, last relaxed in r²SCAN+rVV10 by our DFT code.", "cubic_cell_side_angstrom": 10.891, "positions_angstrom": {"Hf": [[6.74, 5.33, 5.41], [5.08, 0.51, 8.58], [8.76, 7.09, 3.28], [0.18, 5.49, 4.77], [8.66, 10.42, 6.48], [8.69, 6.78, 7.47], [6.93, 10.47, 3.06], [4.57, 9.62, 0.98], [2.34, 1.6, 0.69], [0.68, 8.85, 5.0], [8.15, 10.26, 10.74]], "La": [[5.3, 2.05, 5.36], [9.9, 2.97, 0.45]], "O": [[7.08, 5.68, 3.42], [10.7, 9.95, 6.48], [4.95, 3.36, 3.31], [3.93, 1.68, 7.27], [8.55, 6.7, 1.19], [8.84, 10.42, 1.91], [4.96, 0.06, 2.57], [2.85, 10.74, 1.43], [1.14, 2.16, 6.63], [5.03, 4.45, 6.13], [3.63, 3.56, 0.7], [3.67, 3.95, 8.92], [6.0, 5.34, 1.32], [10.37, 3.54, 5.1], [7.95, 8.34, 10.13], [1.34, 3.0, 10.36], [10.19, 5.38, 7.1], [9.37, 3.19, 8.9], [8.58, 6.04, 9.46], [10.21, 5.73, 3.12], [8.84, 1.29, 10.52], [1.28, 4.26, 8.15], [3.88, 1.61, 9.98], [10.69, 1.18, 3.79], [7.38, 3.49, 5.04], [5.56, 7.76, 0.7], [7.0, 1.64, 3.34], [4.47, 10.0, 9.95], [4.3, 9.84, 7.51], [1.42, 9.73, 3.28], [3.01, 6.37, 9.16], [7.06, 8.35, 3.18], [0.19, 8.07, 1.4], [10.31, 9.59, 10.56], [5.76, 5.19, 9.61], [1.44, 0.58, 9.0], [8.66, 6.39, 5.31], [3.9, 8.41, 2.7], [1.87, 4.33, 4.34], [9.01, 1.74, 6.63], [3.01, 1.17, 4.63], [8.35, 0.01, 4.6], [6.84, 2.97, 0.59], [4.04, 5.92, 3.39], [5.39, 7.22, 5.24], [7.79, 8.59, 6.78], [2.22, 5.6, 1.35], [5.11, 7.53, 8.05], [2.96, 8.29, 0.19], [6.56, 10.13, 1.06], [0.53, 6.07, 10.06], [9.15, 10.69, 8.46], [6.93, 5.83, 7.32], [0.41, 1.0, 0.97], [2.03, 2.53, 2.48], [10.22, 7.83, 8.46], [1.72, 8.54, 8.27], [6.67, 0.2, 6.99], [6.79, 0.21, 9.56], [2.85, 8.91, 5.29], [0.55, 7.15, 6.04], [1.58, 7.03, 3.84], [9.94, 8.61, 3.89], [2.88, 6.12, 6.73], [8.86, 3.24, 2.59], [6.18, 2.49, 8.61], [5.42, 10.14, 4.79]], "Zr": [[6.85, 3.65, 2.46], [2.05, 7.55, 1.83], [2.24, 4.83, 10.31], [10.79, 10.2, 1.89], [3.25, 4.19, 2.65], [1.08, 6.46, 7.97], [3.45, 10.31, 3.75], [6.96, 6.51, 10.66], [0.21, 9.97, 8.63], [10.44, 3.37, 7.23], [3.56, 8.43, 9.04], [3.3, 6.95, 5.01], [9.89, 7.42, 10.56], [5.29, 3.32, 10.28], [5.74, 8.98, 6.42], [5.61, 6.97, 2.59], [1.29, 2.27, 4.51], [2.38, 2.32, 8.3], [4.69, 5.5, 7.86], [8.85, 2.06, 4.32], [8.05, 1.65, 8.63]]}}, "density": {"method": "The volume that VASP's r²SCAN+rVV10 gave after the learned potential's quench.", "known_error": "It was 4% from the measured density (root mean square) in 45 oxide glasses and dense films.", "g_per_cm3": 6.72}, "thermal_conductivity": {"method": "Calculated by the harmonic theory of Allen and Feldman, in r²SCAN+rVV10 without spin, by our plane-wave PAW DFT code. That relaxed the cell's atoms again at its volume, to 0.003 eV/Å, and found its force constants by perturbation theory, at 500 eV and Γ. They were interpolated to 4×4×4 wavevectors, with the long-ranged forces of the Born charges. A mode's diffusivity sums its couplings to the others by the heat flux, and we gave that sum's delta function a Gaussian's standard deviation of 1.1 meV, which is four spacings of the lower half of the modes. The modes have Bose–Einstein statistics, and the structure is frozen at every temperature. Anharmonicity, the long free paths of sound waves, any electrons' heat and a film's interfaces are left out.", "known_error": "It usually reads low, and it failed its check on films. For about 55 bulk oxide glasses at room temperature, it gave a median 0.8 of the measured value, and 0.65 to 1.1 for eight in ten. About a quarter of those were measured as diffusivities, which we multiplied by our own heat capacities. For 19 oxide and nitride films the median was 0.8 too, but that range was 0.5 to 1.6, and it predicted the changes between one laboratory's films no better than assuming none. In–Zn and In–Ga–Zn oxides read 0.45 to 0.75, and no oxide of Hf or Zr could be checked. Other temperatures are nearly unchecked, and the cold values can be much lower still, as Si₃N₄'s was at 100 K.", "at_300_k_w_per_m_k": 0.911, "along_x_y_and_z_at_300_k_w_per_m_k": [0.942, 0.852, 0.94], "by_temperature_w_per_m_k": {"100 K": 0.444, "150 K": 0.624, "200 K": 0.754, "250 K": 0.846, "300 K": 0.911, "400 K": 0.991, "500 K": 1.04, "600 K": 1.06}}, "dielectric_response": {"method": "Perturbation theory in r²SCAN+rVV10 by our DFT code, on a shifted 2×2×2 mesh, with the ions' part from the harmonic modes at Γ. One soft mode can dominate that part in a cell.", "known_error": "These weren't themselves checked against measurements. In 356 oxide cells both constants were a median 2% above those of a method in VASP, whose static constant erred by about 25% against measured oxides. That one was 1.6 to 1.8 times too high for five of nine films with much La or Zr, and only 0.4 to 0.6 of the four highest measured constants, those of Nb₂O₅, SrTa₂O₆, LaLuO₃ and a bismuth borate.", "electronic_dielectric_constant": 4.52, "static_dielectric_constant": 21.9, "mean_born_charges_e": {"Hf": 5.04, "La": 4.41, "O": -2.54, "Zr": 5.06}}, "notes_on_the_results": {"remarks": ["1 of the 6 melts showed Bragg peaks at first, and ended amorphous only when cooled again, faster."]}, "run_times": ["r²SCAN+rVV10 relaxation, perturbation theory with a field and Allen–Feldman sums in our DFT code (101 atoms): 726 s on 16 vCPUs (AMD EPYC)."]}